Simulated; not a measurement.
{"step": "SiH(CH3)3* → SiH(CH3)2* + CH3*", "covered_by": "CH3*, 8 in the cell, or 7.8 a nm²", "face": "Ir(111)", "about": "Part of a network of reactions for the thermal atomic layer deposition of Ir on itself. The slab was cut from the crystal at rev-vdW-DF2's lattice (a = 3.859 Å), and is 11.1 Å thick, with its lowest 67% of atoms held. In rev-vdW-DF2's tests of this slab with Cl, CO and an adatom, a finer k-mesh than the energies' moved an energy of adsorption by up to 0.02 eV (1.0%), a wider cell (where the site was the same) by 0.05 eV (2.3%), and more held layers by 0.06 eV (2.9%), where the percentages are of those energies' mean size.", "method": "Plane-wave PAW DFT in our DFT code. rev-vdW-DF2 made the structures and vibrations, from starts that learned potentials proposed, and r²SCAN+rVV10, optB88-vdW and RPBE are single points on those structures. optB88-vdW is close kin to rev-vdW-DF2, so their agreement shows little. RPBE has no dispersion, so it binds large fragments too weakly, to the slab and to each other. A star marks what is adsorbed. Energies are electronic, with no zero-point energy unless they say so. PET-MAD ran with D3 dispersion. The slab is Ir96, with its lowest 64 atoms held, in a cell of 1.03 nm² by 32.5 Å, with a dipole correction. Its k-mesh is 2×2 shifted for structures and 3×3 shifted for energies, which are extrapolated from a Gaussian smearing of 0.2 eV. Each energy had a search for lower electronic states. rev-vdW-DF2's also tested for a magnet, and the other methods have spin only where it found one. In a bond or a structure the slab's atoms are marked (s) and the layer's (l), and z is from the slab's highest atom under the layer alone. Atoms count as bonded within 1.22 times the sum of their covalent radii plus 0.1 Å, and hollows of different stacking aren't told apart. Wavenumbers are with the slab held still, so by the reduced mass the stretch of a bond to one of its atoms is too low, by up to about half where that atom is much the lighter. The layer is held still too, so the stretch of a heavy atom's bond to one of its light atoms can be several times too low. The layer's copies are spectators, and whatever the equation names is added to them. Every structure has that same count, which stay whole on the slab but are arranged anew, and its energy is taken against the layer alone, as its own search arranged it, which needn't be the lowest way. What is added can squeeze the spectators into the rest of a small cell, which can cost more than on a wide face at this coverage. Only a metal atom that is added, bare or in a complex, may bond to spectators, and not if one of its ligands is their like. Any other bond to one counts as another species, and so as another step. Whether such a layer would form, or last at a process's temperature, isn't tested here. Each reactant and product is at its lowest found, in a cell of its own with the whole layer. But SiH(CH3)3* was sought by landing the free molecule, so a lower form may lie behind a barrier. A path may pass through such a form, and the values still count from the given one.", "the_layer_alone_in_rev-vdW-DF2": {"copies_by_their_bonds": {"C to 1 Ir": 8}}, "search": "The learned potential PET-MAD began 36 scans and 80 guesses with the bonds half made, tried tops in 144 further arrangements of the spectators, and refined the lowest. DFT tried 2 of its lowest paths, and a lower one may exist. Moves between sites, of the spectators too, are taken to be faster than the step.", "known_errors": ["Against 15 barriers of small molecules on Ru, Rh, Ir and NiAl, derived from measurements (three are those of functionals that match molecular beams, one of them RPBE), the mean absolute error was 0.41 eV (46% of the mean size) in rev-vdW-DF2, 0.50 (55%) in r²SCAN+rVV10, 0.35 (39%) in optB88-vdW and 0.16 (18%) in RPBE. On average rev-vdW-DF2 put the 7 from the gas 0.56 eV (77%) too low, the 5 splittings on the surface 0.29 eV (31%) too low and the 3 recombinations 0.28 eV (22%) too high. In rev-vdW-DF2, 29 differences between them of over 0.2 eV (0.87 on average) were 58% off, and 86% had the right sign. So rev-vdW-DF2 missed our pass mark (0.2 eV and 25%, with differences under 50% off and 85% right in sign). RPBE met it. Trends between faces are barely tested. No measured case had a halogen, a precursor or a large ligand, or was on Mo or a silicide.", "That check is of clean faces. Among spectators only two values were checked, water's binding among O on Ru and CO's barrier to burning among O on Rh (with 0.44 of a layer, against the measured 0.5), and the mean absolute error was 0.18 eV (20% of the mean size) in rev-vdW-DF2, 0.33 (37%) in r²SCAN+rVV10, 0.18 (21%) in optB88-vdW and 0.27 (30%) in RPBE. These are too few for a pass.", "A lower arrangement may exist. A fragment that is no step's reactant has seldom had such a start.", "Of 161 random states and tops on covered faces, a search twice as long from another seed found one lower by over 0.1 eV for 29 (18%), by 1.12 eV at most, and only a higher one for 25. It found one for 1 of the 2 that had none.", "In 14 random cases with no spin in the narrower cells, VASP's r²SCAN+rVV10 gave the saddles' heights over their two ends within 0.008 eV of this program's on average (1.0% of their mean size), and 0.04 eV at worst."], "outcome": "On the lowest proposed path DFT couldn't converge this step's saddle, so the barrier is only an estimate, which may be too high or too low. The top is no stationary point: DFT relaxed it with its reacting coordinates held where PET-MAD's path was highest, and with springs on any other bond within the adsorbate that was about to part. ", "top_above_the_reactants_eV": {"clean": {"rev-vdW-DF2": 0.99, "r²SCAN+rVV10": 1.01, "optB88-vdW": 1.06, "RPBE": 1.37}}, "top_above_the_free_molecule_eV": {"clean": {"rev-vdW-DF2": 0.55, "r²SCAN+rVV10": 0.45, "optB88-vdW": 0.52, "RPBE": 1.71}}, "in_rev-vdW-DF2": {"apart": {"SiH(CH3)3*": "it lies clear of the slab", "CH3*": "C to 1 Ir"}, "at_the_top": {"bonds_to_the_slab_Å": {"C1–Ir(s)": [2.11]}, "own_bonds_Å": {"Si5–H6": 1.5, "Si5–C7": 1.88, "Si5–C11": 1.88}, "bader_charge_e": 0.04, "bader_charges_e": {"C1": -0.13, "Si5": 2.14, "C7": -0.72, "C11": -0.72}, "work_function_eV": {"the_layer_alone": 4.86, "with_it": 4.12}, "moment_of_the_cell_μB": 0.76, "wavenumbers_cm-1": "25 31 36 68 94 113 162 173 202 271 309 477 483 488 597 625 671 724 736 758 794 845 876 1161 1224 1230 1389 1396 1397 1404 1411 1421 2118 2929 2932 2996 3005 3007 3034 3035 3082 3112", "to_the_nearest_spectators_Å": ["H3–H(l) 1.75", "H2–H(l) 1.75", "H4–C(l) 2.42"], "structure_Å": "C1 0.00 0.00 2.12; H2 -0.55 -0.88 2.47; H3 -0.52 0.88 2.50; H4 1.02 -0.02 2.51; Si5 -1.84 -1.72 4.88; H6 -2.46 -0.43 5.31; C7 -0.03 -1.83 5.38; H8 0.43 -2.74 4.99; H9 0.05 -1.84 6.48; H10 0.53 -0.97 5.00; C11 -2.85 -3.20 5.46; H12 -2.43 -4.14 5.07; H13 -3.89 -3.12 5.13; H14 -2.84 -3.25 6.56; Ir(s) 0.01 0.01 0.01; H(l) -0.04 2.55 2.33; H(l) -0.02 -2.54 2.32; C(l) 3.39 0.00 2.03"}}, "notes": ["In RPBE the reactant lies above the free molecule at this structure, so barriers and rates from that state mean little there."], "doubts": ["Some of these results are doubtful; see the notes after them."], "notes_on_the_results": {"doubts": ["On PET-MAD 38 of 112 starts of SiH(CH3)3* on the clean face broke up, so it may split as it lands. Its state is only the lowest that stayed whole."]}, "run_times": ["a search for a fragment's layers with the learned potential PET-MAD (152 atoms): 4,405 s on 16 vCPUs (AMD EPYC).", "anneals by molecular dynamics, and relaxations with a learned potential, and not DFT (128 atoms): 128 s on one shared H100.", "relaxations with a learned potential, and not DFT (128 atoms): 1 s on one shared H100.", "rev-vdW-DF2 relaxation of a slab in our DFT code, 4 runs (128 atoms): 72 to 165 s each on 16 vCPUs (AMD EPYC).", "rev-vdW-DF2 single point on a slab in our DFT code, with a search for lower electronic states, 4 runs (128 to 142 atoms): 206 to 1,409 s each on 16 vCPUs (AMD EPYC, Intel Xeon).", "a search for a fragment's poses with the learned potential PET-MAD (110 atoms): 873 s on 16 vCPUs (AMD EPYC).", "a search for a step's saddles with the learned potential PET-MAD, 2 runs (110 to 142 atoms): 2,221 to 9,053 s each on 16 vCPUs (AMD EPYC).", "a search for a fragment's poses among spectators with the learned potential PET-MAD (142 atoms): 606 s on 16 vCPUs (Intel Xeon).", "rev-vdW-DF2 search for a saddle and its ends in our DFT code, with the learned potential PET-MAD choosing the steps, 3 runs (142 atoms): 2,452 to 10,771 s each on 16 vCPUs (AMD EPYC).", "r²SCAN+rVV10 single point on a slab in our DFT code, with a search for lower electronic states (128 atoms): 873 s on 16 vCPUs (Intel Xeon).", "optB88-vdW single point on a slab in our DFT code, with a search for lower electronic states (128 atoms): 283 s on 16 vCPUs (Intel Xeon).", "RPBE single point on a slab in our DFT code, with a search for lower electronic states (128 atoms): 83 s on 16 vCPUs (Intel Xeon).", "rev-vdW-DF2 relaxation of a held top in our DFT code, with the learned potential PET-MAD choosing the steps (142 atoms): 156 s on 16 vCPUs (AMD EPYC).", "r²SCAN+rVV10 single point on a slab in our DFT code, with a search for lower electronic states, 2 runs (142 atoms): 1,536 to 2,066 s each on 32 vCPUs (AMD EPYC).", "optB88-vdW single point on a slab in our DFT code, with a search for lower electronic states, 2 runs (142 atoms): 375 to 718 s each on 32 vCPUs (AMD EPYC, Intel Xeon).", "RPBE single point on a slab in our DFT code, with a search for lower electronic states, 2 runs (142 atoms): 311 to 485 s each on 32 vCPUs (AMD EPYC).", "rev-vdW-DF2 force constants of an adsorbate by finite differences in our DFT code, 6 runs (142 atoms): 840 to 2,078 s each on 16 vCPUs (AMD EPYC, Intel Xeon).", "rev-vdW-DF2 single point on a slab in our DFT code, with a search for lower electronic states (142 atoms): 573 s on 32 vCPUs (AMD EPYC)."]}